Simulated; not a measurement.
{"formula": "Sr6Co5O15", "space_group": "C2", "property": "relaxed structure and formation energy", "method": {"name": "r²SCAN+U (U = 2.3 eV on Co)", "program": "dft", "known_error": "On oxides and halides with a U in our tests, it missed measured formation enthalpies by 0.03 eV per atom and volumes by 1% on average."}, "notes": ["A learned potential took the relaxation's first steps, and DFT finished it. No distortion of lower symmetry was looked for, except any that an order of spins or orbitals brings, so the crystal may be unstable against one.", "The hull is built from a list of measured and predicted phases of these elements, in the same method. Most of those were relaxed by a learned potential and then loosely by DFT, which in a few left the potential's cell as it was.", "The energies of the metals with a U, and of O₂, F₂ and Cl₂, each have a shift that is fitted to measured formation enthalpies.", "A label such as Sr1 counts that element's sites, in the structure's order.", "The formation energy is relative to fcc Sr (ferromagnetic in r²SCAN+U, unlike the real metal; the moments lower it by about 8 meV per atom), Co's fitted energy and O₂'s fitted energy.", "In our tests on oxides, the gap in r²SCAN with a U missed measured ones by 0.5 eV on average, and was about as often too wide as too narrow.", "r²SCAN+U can choose the wrong magnetic order, or give one to a crystal that really has none.", "With a U, an order of the d orbitals can distort a crystal far more than it really does."], "caution": "Some of these results are doubtful; see the notes after them.", "values": {"formation_energy_eV_per_atom": -2.11, "energy_above_hull_meV_per_atom": 0, "band_gap_eV": 1.21, "gap_is_direct": false, "least_direct_gap_eV": 1.26, "density_g_per_cm3": 5.39, "volume_Å3_per_atom": 12.56, "magnetic_order": "ferrimagnetic", "kind_of_order_is_decided_in_this_method": false, "net_moment_μB_per_formula_unit": 1.0, "dimensions_of_bonding": 3, "is_polar": true, "nearest_neighbours_Å": {"Co–O": 1.83, "Sr–O": 2.46}, "neighbours": {"Sr1, Sr3 and Sr4": "8 O at 2.46 to 2.92 Å [more O from 3.30 Å]", "Sr2": "8 O (6 at 2.49 to 2.58 and 2 at 2.92 Å) [2 more O at 3.39 Å]", "Co1 and Co2": "6 O at 1.85 to 1.93 Å", "Co3": "6 O at 1.83 to 1.93 Å [CoO₆ octahedron, angles 80 to 104°]", "O1, O3, O5, O7 and O8": "2 Co at 1.89 to 1.93 Å (79 to 81° apart) and 4 Sr at 2.49 to 2.92 Å", "O2, O4 and O6": "2 Co at 1.83 to 1.93 Å (83 to 84° apart) and 2 Sr at 2.46 to 2.55 Å"}, "shortest_distances_of_other_pairs_Å": {"Co–Co": 2.45, "Sr–Co": 3.17, "Sr–Sr": 3.5}, "lowest_mixture_of_other_formulas": [{"formula": "Sr2CoO4", "space_group": "C2/m", "share_of_atoms": 0.538, "formation_energy_eV_per_atom": -2.28, "structure_is_from": "the Materials Project"}, {"formula": "SrCo2O4", "space_group": "Pmmn", "share_of_atoms": 0.269, "formation_energy_eV_per_atom": -1.83, "structure_is_by_analogy": true}, {"formula": "SrCoO3", "space_group": "Pnma", "share_of_atoms": 0.192, "formation_energy_eV_per_atom": -1.943, "structure_is_by_analogy": true}], "energy_above_that_mixture_meV_per_atom": -16}, "measured": ["Measured on Sr6Co5O15 (R32): volume 12.74 Å³/atom (diffraction)."], "structure": {"cell": {"a": 9.965, "b": 9.522, "c": 6.892, "beta": 93.07}, "sites": [["Sr", "2a", 0, 0, 0], ["Sr", "2b", 0, 0.8281, 0.5], ["Sr", "4c", 0.1531, 0.2977, 0.8124], ["Sr", "4c", 0.1815, 0.4616, 0.3574], ["Co", "2a", 0, 0.6371, 0], ["Co", "4c", 0.0984, 0.1423, 0.4009], ["Co", "4c", 0.2036, 0.6413, 0.7998], ["O", "2b", 0, 0.2971, 0.5], ["O", "4c", 0.0409, 0.5371, 0.78], ["O", "4c", 0.077, 0.0639, 0.6544], ["O", "4c", 0.0818, 0.7832, 0.8514], ["O", "4c", 0.1232, 0.23, 0.1557], ["O", "4c", 0.1891, 0.6048, 0.059], ["O", "4c", 0.1931, 0.99, 0.2866], ["O", "4c", 0.2218, 0.7084, 0.5403]], "relaxed_in": "r²SCAN+U (U = 2.3 eV on Co)", "before_relaxation": {"source": "a calculated one from the Materials Project", "space_group": "R32", "cell": {"a": 9.511, "c": 12.286}, "sites": [["Sr", "9d", 0.3602, 0, 0], ["Sr", "9e", 0.6783, 0, 0.5], ["Co", "3a", 0, 0, 0], ["Co", "6c", 0, 0, 0.206], ["Co", "6c", 0, 0, 0.4044], ["O", "9e", 0.1561, 0, 0.5], ["O", "18f", 0.0134, 0.8517, 0.6917], ["O", "18f", 0.0318, 0.1602, 0.1061]]}}, "notes_on_the_results": {"notes": ["One compound that might be among its lowest competing phases, Sr₅Co₄O₁₂ (from the Materials Project, space group P-3c1, with 126 atoms in its primitive cell), went uncalculated, so the energy above the hull may be too low.", "The crystal's relaxation began in space group R32 with 26 atoms in the primitive cell, and didn't keep that symmetry.", "The SrCoO₃ in the mixture lies 82 meV per atom below a measured form, which is in space group Pm-3m (COD 1551939).", "Another structure of this formula, one from the Materials Project in space group R3, lies 2 meV per atom below the crystal, which counts as a tie, and has nearly the same volume.", "The magnetic order is undecided, since the lowest states are too close to rank with confidence.", "Occupations of the d shells' natural orbitals, out of 1 for each spin, with U = 2.3 eV on Co: Co1, majority 1.00 × 2, 0.99, 0.57, 0.56 and minority 1.00, 0.99, 0.42, 0.38, 0.21; Co3, majority 1.00 × 2, 0.99, 0.55, 0.54 and minority 1.00, 0.99, 0.46, 0.38, 0.21; Co2, 1.00, 0.99 × 2, 0.35 × 2 in both spins.", "The electrons with a U may settle in several states, and this is the lowest that a search found in this cell. The orbitals with a U have less symmetry than the starting structure, and the atoms were free to follow.", "The band gap is indirect, from a point near k = (0.21, 0, 0.28) to the zone-boundary point k = (1, 0, 0). Both edges of the gap belong to the minority spin. The least direct gap within one spin lies at a point near k = (0, 0, 0.3). Here k is in the reciprocal axes of the conventional cell."]}, "run_times": {"relaxation_and_ground_state": ["The learned potential PET-OMat, first guess at the structure, which DFT may not use (26 atoms): 9 s on 4 vCPUs (AMD EPYC).", "r²SCAN+U single point (26 atoms, 32 k-points, spin-polarised): 7 s on one H100 GPU.", "r²SCAN+U single point, 8 runs (26 atoms): from 27 s (32 k-points, light settings) to 6.0 min (32 k-points, spin-polarised) on 4 vCPUs, summing to 23 min.", "r²SCAN+U single point, 26 runs (spin-polarised): from 28 s (26 atoms, 32 k-points, light settings) to 8.2 min (26 atoms, 96 k-points, light settings) on 16 vCPUs, summing to 60 min.", "r²SCAN+U search for the lowest filling of the orbitals, 4 runs (26 atoms, spin-polarised, light settings): from 59 s (12 k-points) to 35 min (3×3×3 k-mesh) on 4 vCPUs, summing to 70 min.", "r²SCAN+U single point, with its SCF unconverged (26 atoms, 32 k-points, spin-polarised): 6.6 min on 4 vCPUs (AMD EPYC).", "r²SCAN+U relaxation, 5 runs (26 atoms, spin-polarised): from 4.2 min (128 k-points, 2 steps) to 12 min (30 k-points, 14 steps) on 16 vCPUs, summing to 37 min.", "r²SCAN+U single point with band energies, 2 runs (26 atoms, 128 k-points, spin-polarised): 1.9 min (bands at 25 k-points) and 3.9 min (bands at 77 k-points) on 16 vCPUs (AMD EPYC).", "Together these used 34 vCPU-hours and 7 s of an H100."]}}